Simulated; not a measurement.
{"formula": "Mg2ZnO3", "space_group": "P-3m1", "property": "quasiparticle band gap", "method": {"name": "G₀W₀ from r²SCAN with the DFT code's correction for the incomplete basis and the self-energy's off-diagonal terms, without phonons or spin–orbit coupling, but for the values that name the coupling", "program": "The DFT code, with the basis correction and the off-diagonal terms from", "known_error": "In our tests on 8 compounds of Zn, G₀W₀ from r²SCAN with the basis correction and the self-energy's diagonal alone missed 4 measured band gaps by 0.3 eV on average (by 11% in the median) and by 0.6 at worst, and was too wide in 3 and too narrow in 1. It lay from 0.13 eV below to 1.20 eV above the 4 measured optical gaps, which excitons can lower, and differed from them by 18% in the median. Spin–orbit coupling was included in those tests. This record also has the off-diagonal terms, which usually narrow the gaps of Zn's oxides. With them and with spin–orbit coupling, in 3 compounds of Zn, G₀W₀ from r²SCAN missed 3 measured band gaps by 0.2 eV on average (by 9% in the median) and by 0.3 at worst, and was too wide in 2 and too narrow in 1."}, "notes": ["For the gap with spin–orbit coupling, each band edge is moved as the coupling moves it in r²SCAN.", "Excitons absorb light below this gap: by some tens of meV in a covalent semiconductor, by up to several tenths of an eV in an oxide, and by 1 to 4 eV where molecular ions or separate groups, such as NO₂⁻ or VO₄³⁻, hold them."], "caution": "The crystal's structure or ground state is in some doubt; see the notes after the results.", "values": {"band_gap_eV": 6.07, "gap_type": "indirect", "valence_top_at": "A", "conduction_bottom_at": "Γ", "least_direct_gap_eV": 6.17, "least_direct_gap_at": "Γ", "numerical_error_eV": 0.25, "quasiparticle_weight_at_valence_top": 0.79, "quasiparticle_weight_at_conduction_bottom": 0.85, "gap_between_the_same_states_in_r²SCAN_eV": 3.9, "gap_between_the_same_states_with_bare_exchange_eV": 13.9, "band_gap_with_spin_orbit_eV": 6.07, "least_direct_gap_with_spin_orbit_eV": 6.16}, "structure": {"cell": {"a": 2.991, "c": 7.307}, "sites": [["Mg", "2d", "1/3", "2/3", 0.3341], ["Zn", "1a", 0, 0, 0], ["O", "1b", 0, 0, 0.5], ["O", "2d", "1/3", "2/3", 0.8283]], "relaxed_in": "r²SCAN", "starting_structure": "a calculated one from the Materials Project"}, "ground_state": {"method": "r²SCAN", "program": "dft", "energy_above_hull_meV_per_atom": 34, "band_gap_eV": 3.9, "magnetic_order": "none"}, "notes_on_the_results": {"notes": ["On 192 k-points, with the screening and the empty bands cut off at 100 eV, G₀W₀'s gap is an unconverged 5.64 eV between the two states that form the edges with the basis correction, but before the bands mix. Extrapolating the mesh, from 72 and 192 points, changes that by −0.01 eV. The DFT code's own correction for the incomplete basis, taken from two further runs on that finer mesh, one without it and one with it and with the program's own choice of bands and screening cutoff, changes it by +0.52 eV. The self-energy's off-diagonal terms, which let the bands mix, are from one more run on that mesh, and change the gap by −0.08 eV. The numerical error is about ±0.25 eV, mostly from the basis. The basis's share of that error isn't measured for this crystal, but is taken as 40% of the correction, and at least 0.25 eV. That of the mixing isn't estimated, and is left out.", "Where r²SCAN mixes Zn's filled 3d levels into the valence top, the off-diagonal terms can undo part of that and raise the top, though no second code has checked by how much.", "The weights Z, the gaps between the same states and any remark on the bands' order are for the states before they mix.", "The compact d levels of Zn converge very slowly with the basis in GW, so where they form a band edge, the gap rests on the DFT code's correction for that basis, and may be off by a few tenths of an eV. Its accuracy isn't established for Zn, where the error may be larger.", "Spin–orbit coupling changes r²SCAN's gap by under 0.02 eV.", "The quasiparticle equation is linearised, but for the off-diagonal terms' effect, which is the difference between its roots with and without them. The weights Z are from the runs without the basis correction.", "The DFT code gives the quasiparticle levels and their correction for the basis, and our own scripts extrapolate them in k-points and interpolate them onto a denser mesh of k-points.", "The remaining notes are on the crystal's structure and ground state.", "Learned potentials relaxed some other structures of this formula and put them higher, and DFT didn't calculate them, so one may still be lower."]}, "run_times": {"this_property": ["G₀W₀@r²SCAN quasiparticle energies with their ground state, 2 runs (6 atoms, 154 bands, 100 eV screening cutoff): 7 s (72 k-points) and 17 s (192 k-points) on 4 vCPUs (AMD EPYC).", "r²SCAN single point with band energies (6 atoms, 243 k-points, bands at 32 k-points): 3 s on 4 vCPUs (AMD EPYC 9R45).", "G₀W₀@r²SCAN quasiparticle energies without the basis correction, with their ground state (6 atoms, 192 k-points, 154 bands, 100 eV screening cutoff): 99 s on 4 vCPUs (Intel Xeon).", "G₀W₀@r²SCAN quasiparticle energies with the basis correction, with their ground state (6 atoms, 192 k-points, 120 bands, 100 eV screening cutoff): 2.0 min on 4 vCPUs (Intel Xeon).", "G₀W₀@r²SCAN quasiparticle energies with the basis correction and off-diagonal terms, with their ground state (6 atoms, 192 k-points, 120 bands, 100 eV screening cutoff): 82 s on 4 vCPUs (Intel Xeon).", "r²SCAN+SOC single point with band energies (6 atoms, 243 k-points, with a search for the band edges over many further k-points): 5 s on 16 vCPUs (AMD EPYC).", "Together these used 23 vCPU-minutes."]}}